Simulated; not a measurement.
{"formula": "Ba2LaAg5S6", "space_group": "C2/m", "property": "quasiparticle band gap", "method": {"name": "G₀W₀ from r²SCAN with the DFT code's correction for the incomplete basis and the self-energy's off-diagonal terms, without phonons or spin–orbit coupling, but for the values that name the coupling", "program": "The DFT code, with the basis correction and the off-diagonal terms from", "known_error": "In our tests on 29 compounds of Ag, G₀W₀ from r²SCAN with the basis correction and the self-energy's diagonal alone missed 16 measured band gaps by 0.2 eV on average (by 7% in the median) and by 0.4 at worst, and was too wide in 4 and too narrow in 12. It lay from 0.27 eV below to 0.70 eV above the 13 measured optical gaps, which excitons can lower, and differed from them by 9% in the median. Spin–orbit coupling was included in those tests."}, "notes": ["For the gap with spin–orbit coupling, each band edge is moved as the coupling moves it in r²SCAN.", "Excitons absorb light below this gap: by some tens of meV in a covalent semiconductor, by up to several tenths of an eV in an oxide, and by 1 to 4 eV where molecular ions or separate groups, such as NO₂⁻ or VO₄³⁻, hold them.", "Coordinates of k are in the reciprocal axes of the conventional cell."], "caution": "Some of these results are doubtful; see the notes after them.", "structure": {"cell": {"a": 14.033, "b": 4.266, "c": 11.261, "beta": 94.75}, "sites": [["Ag", "2a", 0, 0, 0], ["Ag", "4i", 0.0195, 0, 0.2533], ["Ag", "4i", 0.3563, 0, 0.0358], ["Ba", "4i", 0.251, 0, 0.709], ["La", "2d", 0, 0.5, 0.5], ["S", "4i", 0.1322, 0, 0.4477], ["S", "4i", 0.1581, 0, 0.0996], ["S", "4i", 0.414, 0, 0.2574]], "relaxed_in": "r²SCAN", "starting_structure": "a measured one from the Crystallography Open Database"}, "values": {"band_gap_eV": 2.67, "gap_type": "indirect, but nearly direct", "valence_top_at": "Γ", "conduction_bottom_at": "zone-boundary point k = (1, 0, −0.5)", "least_direct_gap_eV": 2.71, "least_direct_gap_at": "Γ", "numerical_error_eV": 0.25, "quasiparticle_weight_at_valence_top": 0.76, "quasiparticle_weight_at_conduction_bottom": 0.8, "gap_between_the_same_states_in_r²SCAN_eV": 1.7, "gap_between_the_same_states_with_bare_exchange_eV": 8.7, "band_gap_with_spin_orbit_eV": 2.66, "least_direct_gap_with_spin_orbit_eV": 2.7}, "ground_state": {"method": "r²SCAN", "program": "dft", "energy_above_hull_meV_per_atom": 0, "band_gap_eV": 1.7, "magnetic_order": "none"}, "notes_on_the_results": {"notes": ["Other k-points, in another valley or along a flat band, lie so near an edge in energy that whether the gap is direct is too close to tell. Taken at face value, the conduction band is 0.04 eV higher at Γ than at the zone-boundary point k = (1, 0, −0.5).", "On 24 k-points, with the screening and the empty bands cut off at 100 eV, G₀W₀'s gap is an unconverged 2.17 eV between the two states that form the edges with the basis correction, but before the bands mix. Extrapolating the mesh, from 10 and 24 points, changes that by +0.01 eV. The DFT code's own correction for the incomplete basis, taken from two further runs on that finer mesh, one without it and one with it and with the program's own choice of bands and screening cutoff, changes it by +0.52 eV. The self-energy's off-diagonal terms, which let the bands mix, are from one more run on that mesh, with more bands, and change the gap by −0.03 eV. The numerical error is about ±0.25 eV, mostly from the basis. The basis's share of that error isn't measured for this crystal, but is taken as 40% of the correction, and at least 0.25 eV. That of the mixing is taken as 1% of the gap.", "r²SCAN can mix the empty f levels of La with the d levels, which the off-diagonal terms can undo.", "The weights Z, the gaps between the same states and any remark on the bands' order are for the states before they mix.", "The compact d and f levels of Ag and La converge very slowly with the basis in GW, so where they form a band edge, the gap rests on the DFT code's correction for that basis, and may be off by a few tenths of an eV.", "Spin–orbit coupling changes r²SCAN's gap by under 0.02 eV.", "The quasiparticle equation is linearised, but for the off-diagonal terms' effect, which is the difference between its roots with and without them. The weights Z are from the runs without the basis correction.", "The DFT code gives the quasiparticle levels and their correction for the basis, and our own scripts extrapolate them in k-points and interpolate them onto a denser mesh of k-points."]}, "run_times": {"this_property": ["G₀W₀@r²SCAN quasiparticle energies with their ground state (14 atoms, 10 k-points, 844 bands, 100 eV screening cutoff): 67 s on 4 vCPUs (AMD EPYC).", "G₀W₀@r²SCAN quasiparticle energies with their ground state (14 atoms, 24 k-points, 844 bands, 100 eV screening cutoff): 36 s on 16 vCPUs (AMD EPYC).", "r²SCAN single point with band energies (14 atoms, 36 k-points, bands at 6 k-points): 13 s on 4 vCPUs (AMD EPYC).", "G₀W₀@r²SCAN quasiparticle energies without the basis correction, with their ground state (14 atoms, 24 k-points, 844 bands, 100 eV screening cutoff): 4.9 min on 4 vCPUs (Intel Xeon).", "G₀W₀@r²SCAN quasiparticle energies with the basis correction, with their ground state (14 atoms, 24 k-points, 519 bands, 100 eV screening cutoff): 4.0 min on 4 vCPUs (Intel Xeon).", "G₀W₀@r²SCAN quasiparticle energies with the basis correction and off-diagonal terms, with their ground state (14 atoms, 24 k-points, 651 bands, 100 eV screening cutoff): 28 min on 4 vCPUs (Intel Xeon).", "r²SCAN+SOC single point with band energies (14 atoms, 36 k-points, with a search for the band edges over many further k-points): 28 s on 16 vCPUs (AMD EPYC).", "Together these used 2.9 vCPU-hours."]}}